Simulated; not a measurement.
{"material": "amorphous Hf₀.₇Si₀.₃O₂ on GaN", "family": "amorphous insulators on GaN and silicon carbide", "design": {"channel": "GaN", "host": "Hf", "guest": "Si", "share": 0.3, "nitrogen": 0}, "what": "one cell of amorphous Hf₀.₇Si₀.₃O₂", "formula": "Hf24O68Si10", "method": "Quenched from the melt with the learned potential PET-MAD, which also gave the vibrations, and relaxed with its cell in r²SCAN (our DFT code). The gap with vibrations is from one snapshot, so its difference from the gap at rest is noisy. A gap is at Γ. It passes over one filled level for every 20 anions, and up to as many empty ones that are spread over fewer than ten atoms. The optical permittivity is from r²SCAN in VASP.", "check_against_measurements": {"summary": "Barriers for holes were compared with 18 photoemission values from three groups, mostly of simple oxides on GaN. A change of insulator within one group's values was 0.63 eV off, against 1.03 eV for predicting no change, but among the metal oxides alone it was hardly better than predicting no change. Barriers for electrons failed the same check (1.6 eV off, no better than no change), and oxynitrides, the interface's own dipole and the other properties are unchecked.", "properties": {"barrier for holes": {"bar": "missed, with an error in a change of 0.63 eV, where 0.5 was allowed and predicting no change gives 1.03", "least_change_taken_as_resolved": "0.65 eV"}}, "failed": {"barrier for electrons": "an error in a change of 1.63 eV, against a bar of 0.50 and 1.60 for predicting no change"}}, "caveats": ["The hybrid's gaps of these glasses can miss those of real films by about 2 eV either way. Silica's is 9.9 eV against a measured 8.9 (Afanas'ev and Stesmans, 2000), and MgO's barriers on GaN are 2.3 eV for holes and 0.1 for electrons, against a measured 1.2 and 2.8 (Supardan and colleagues, 2019)."], "caution": "Some of these results are doubtful; see the notes after them.", "quench_ps": 13.8, "partly_crystallised": false, "density_g_cm3": 6.48, "optical_permittivity_zz": 3.306, "gap_ev": {"r2scan": 4.589, "hse06": 5.678, "dielectric_dependent_pbe0": 6.931, "dielectric_dependent_pbe0_with_vibrations": 7.068}, "cations": {"Hf": {"anions_around": 5.875, "median_bond_angstrom": 2.089}, "Si": {"anions_around": 4.0, "median_bond_angstrom": 1.632}}, "largest_force_left_ev_angstrom": 0.021, "structure_from_learned_potential": {"lattice_angstrom": [[11.358, 0.0, 0.0], [0.0, 11.358, 0.0], [0.0, 0.0, 11.358]], "sites_fractional": [["Hf", 0.9472, 0.199, 0.0738], ["Hf", 0.7168, 0.4279, 0.0526], ["O", 0.1261, 0.5514, 0.339], ["O", 0.5659, 0.3273, 0.0551], ["Si", 0.0532, 0.0255, 0.5865], ["O", 0.8775, 0.4171, 0.7112], ["O", 0.4227, 0.8338, 0.5151], ["Hf", 0.114, 0.9832, 0.1428], ["O", 0.8852, 0.6718, 0.7443], ["O", 0.6164, 0.9142, 0.6839], ["Hf", 0.9982, 0.1522, 0.3736], ["O", 0.7231, 0.7421, 0.0722], ["O", 0.6085, 0.0623, 0.9104], ["Si", 0.6035, 0.6946, 0.1367], ["Si", 0.2657, 0.3644, 0.631], ["Hf", 0.487, 0.6854, 0.4053], ["O", 0.6782, 0.3426, 0.5402], ["O", 0.0478, 0.8229, 0.1879], ["O", 0.2517, 0.6554, 0.1648], ["O", 0.3299, 0.4512, 0.2361], ["Hf", 0.5692, 0.0778, 0.7012], ["O", 0.1451, 0.1733, 0.0884], ["O", 0.1842, 0.7869, 0.443], ["O", 0.2358, 0.673, 0.6706], ["O", 0.1633, 0.4436, 0.5717], ["O", 0.1405, 0.2562, 0.328], ["O", 0.7983, 0.5527, 0.9418], ["O", 0.3014, 0.2206, 0.6051], ["Hf", 0.2011, 0.2091, 0.9153], ["O", 0.922, 0.2897, 0.2636], ["Si", 0.254, 0.5672, 0.274], ["Hf", 0.0072, 0.888, 0.8627], ["O", 0.3975, 0.0178, 0.701], ["Hf", 0.5145, 0.1616, 0.0279], ["Si", 0.7537, 0.0555, 0.8821], ["O", 0.1501, 0.7868, 0.8588], ["O", 0.5447, 0.1224, 0.5399], ["O", 0.3939, 0.242, 0.188], ["O", 0.0191, 0.2637, 0.9142], ["Si", 0.2143, 0.465, 0.8856], ["Hf", 0.1786, 0.6176, 0.5185], ["O", 0.3852, 0.8203, 0.2953], ["O", 0.3813, 0.0727, 0.3609], ["O", 0.9828, 0.9676, 0.4731], ["Hf", 0.347, 0.796, 0.1298], ["O", 0.0778, 0.5019, 0.8776], ["O", 0.7467, 0.1342, 0.7573], ["O", 0.8842, 0.3672, 0.0625], ["O", 0.9686, 0.0748, 0.2078], ["O", 0.5986, 0.7243, 0.2756], ["Hf", 0.9835, 0.4582, 0.2669], ["O", 0.8925, 0.4503, 0.4364], ["Hf", 0.5155, 0.4095, 0.2343], ["Hf", 0.9272, 0.4194, 0.8871], ["O", 0.5448, 0.2593, 0.7206], ["O", 0.1918, 0.1091, 0.7741], ["Hf", 0.8868, 0.7379, 0.1516], ["O", 0.5292, 0.5157, 0.3666], ["O", 0.1518, 0.9793, 0.3221], ["Hf", 0.7842, 0.7179, 0.8753], ["O", 0.2731, 0.9414, 0.0861], ["O", 0.7328, 0.6077, 0.5667], ["O", 0.5263, 0.264, 0.356], ["O", 0.0401, 0.0086, 0.9789], ["O", 0.0463, 0.1609, 0.5502], ["O", 0.2498, 0.3716, 0.9883], ["O", 0.9301, 0.7666, 0.9736], ["Hf", 0.8928, 0.5627, 0.5978], ["Si", 0.2574, 0.71, 0.8071], ["Hf", 0.0254, 0.83, 0.3756], ["O", 0.2404, 0.365, 0.7763], ["O", 0.3637, 0.1571, 0.9516], ["O", 0.6233, 0.4772, 0.7281], ["O", 0.3223, 0.6131, 0.3949], ["O", 0.0103, 0.9625, 0.7037], ["O", 0.5174, 0.6517, 0.5878], ["O", 0.2872, 0.5863, 0.8792], ["O", 0.1028, 0.4264, 0.1493], ["O", 0.631, 0.7018, 0.7692], ["O", 0.7453, 0.3396, 0.8966], ["Hf", 0.7125, 0.3245, 0.7292], ["Hf", 0.7737, 0.3251, 0.3892], ["Hf", 0.3008, 0.9259, 0.416], ["Si", 0.4634, 0.1524, 0.2814], ["O", 0.4985, 0.756, 0.0632], ["O", 0.6982, 0.3778, 0.2339], ["O", 0.008, 0.6672, 0.5133], ["O", 0.3777, 0.7855, 0.8146], ["O", 0.389, 0.4168, 0.5849], ["O", 0.8087, 0.923, 0.863], ["Hf", 0.5092, 0.2921, 0.5441], ["Hf", 0.2198, 0.307, 0.1864], ["O", 0.206, 0.0018, 0.5724], ["O", 0.8869, 0.5711, 0.1813], ["Hf", 0.4844, 0.8102, 0.681], ["O", 0.591, 0.5501, 0.1196], ["Si", 0.6293, 0.6006, 0.6648], ["Si", 0.2792, 0.089, 0.6663], ["O", 0.5444, 0.0851, 0.1853], ["O", 0.8157, 0.1208, 0.9933], ["O", 0.8699, 0.7795, 0.3182], ["O", 0.8323, 0.1726, 0.4276]]}, "structure_after_r2scan": {"lattice_angstrom": [[11.77, 0.441, 0.265], [0.441, 11.161, 0.388], [0.265, 0.388, 11.062]], "sites_fractional": [["Hf", 0.949, 0.171, 0.0226], ["Hf", 0.6985, 0.4112, 0.0487], ["O", 0.1441, 0.5574, 0.3459], ["O", 0.5301, 0.3582, 0.0827], ["Si", 0.0434, 0.0234, 0.5783], ["O", 0.8699, 0.3907, 0.7338], ["O", 0.4081, 0.8309, 0.5138], ["Hf", 0.119, 0.9801, 0.1504], ["O", 0.9063, 0.6175, 0.7745], ["O", 0.5882, 0.9439, 0.7041], ["Hf", 0.9966, 0.1592, 0.3561], ["O", 0.7393, 0.74, 0.0802], ["O", 0.6128, 0.0572, 0.9196], ["Si", 0.6161, 0.7042, 0.14], ["Si", 0.2325, 0.3602, 0.6321], ["Hf", 0.4853, 0.6875, 0.4146], ["O", 0.6793, 0.3421, 0.5438], ["O", 0.0484, 0.8225, 0.2096], ["O", 0.2809, 0.6519, 0.153], ["O", 0.3343, 0.4351, 0.2473], ["Hf", 0.5185, 0.1064, 0.7335], ["O", 0.1605, 0.1656, 0.0852], ["O", 0.1776, 0.7907, 0.4367], ["O", 0.2516, 0.6709, 0.6669], ["O", 0.1219, 0.4526, 0.5966], ["O", 0.1265, 0.2806, 0.3265], ["O", 0.7839, 0.5398, 0.9537], ["O", 0.2511, 0.2172, 0.6086], ["Hf", 0.2243, 0.1955, 0.914], ["O", 0.9225, 0.3141, 0.2646], ["Si", 0.2671, 0.5649, 0.2728], ["Hf", 0.0159, 0.8854, 0.8676], ["O", 0.3768, 0.0082, 0.6875], ["Hf", 0.5268, 0.1916, 0.0161], ["Si", 0.7429, 0.0424, 0.8563], ["O", 0.1592, 0.7857, 0.8531], ["O", 0.5009, 0.1594, 0.5611], ["O", 0.3817, 0.2016, 0.1624], ["O", 0.0433, 0.2697, 0.903], ["Si", 0.2166, 0.4583, 0.8932], ["Hf", 0.1923, 0.6197, 0.5194], ["O", 0.3779, 0.8233, 0.2813], ["O", 0.4028, 0.0553, 0.3596], ["O", 0.9863, 0.9658, 0.4653], ["Hf", 0.3618, 0.7975, 0.1104], ["O", 0.0856, 0.5051, 0.8928], ["O", 0.7164, 0.1329, 0.7344], ["O", 0.861, 0.3339, 0.0293], ["O", 0.9692, 0.0862, 0.1922], ["O", 0.5981, 0.7235, 0.284], ["Hf", 0.0174, 0.4499, 0.2863], ["O", 0.9058, 0.4425, 0.4523], ["Hf", 0.5168, 0.4253, 0.2481], ["Hf", 0.9354, 0.4397, 0.888], ["O", 0.5298, 0.2961, 0.7221], ["O", 0.1857, 0.0825, 0.7939], ["Hf", 0.8961, 0.7406, 0.1612], ["O", 0.5294, 0.5028, 0.4065], ["O", 0.1622, 0.0219, 0.3135], ["Hf", 0.7953, 0.7152, 0.8807], ["O", 0.2654, 0.9358, 0.0617], ["O", 0.7701, 0.6106, 0.5783], ["O", 0.4993, 0.2665, 0.3456], ["O", 0.041, 0.0017, 0.9839], ["O", 0.0295, 0.1624, 0.5393], ["O", 0.2653, 0.355, 0.992], ["O", 0.9394, 0.7604, 0.9745], ["Hf", 0.9204, 0.5312, 0.6042], ["Si", 0.2681, 0.7025, 0.8054], ["Hf", 0.0046, 0.8081, 0.3968], ["O", 0.238, 0.3597, 0.7818], ["O", 0.4006, 0.1588, 0.896], ["O", 0.6351, 0.4933, 0.7369], ["O", 0.3317, 0.6149, 0.3886], ["O", 0.9989, 0.9602, 0.7023], ["O", 0.5526, 0.6784, 0.5871], ["O", 0.2914, 0.5727, 0.8817], ["O", 0.1232, 0.446, 0.145], ["O", 0.661, 0.7171, 0.7714], ["O", 0.6635, 0.2955, 0.9216], ["Hf", 0.6996, 0.3224, 0.7357], ["Hf", 0.7842, 0.3354, 0.3895], ["Hf", 0.2937, 0.9299, 0.4036], ["Si", 0.4686, 0.1484, 0.2711], ["O", 0.5225, 0.7828, 0.0602], ["O", 0.692, 0.3704, 0.2375], ["O", 0.0157, 0.6647, 0.5245], ["O", 0.3831, 0.771, 0.8175], ["O", 0.341, 0.4208, 0.5653], ["O", 0.802, 0.9051, 0.845], ["Hf", 0.5046, 0.3303, 0.5406], ["Hf", 0.2271, 0.3029, 0.1785], ["O", 0.1907, 0.9959, 0.5719], ["O", 0.9171, 0.5737, 0.1981], ["Hf", 0.4798, 0.8329, 0.6787], ["O", 0.5962, 0.562, 0.1276], ["Si", 0.6593, 0.6189, 0.6691], ["Si", 0.2533, 0.0777, 0.6654], ["O", 0.5729, 0.1077, 0.1771], ["O", 0.8317, 0.104, 0.937], ["O", 0.859, 0.7846, 0.3276], ["O", 0.833, 0.1719, 0.4178]]}, "notes_on_the_results": {"known_limit": "Against 12 measured cases on GaN and SiC, ten of this method's conduction edges were within about 0.8 eV, as often high as low. MgO's was about 3 eV too low, and that of an oxide of Al and Ti 1.5 eV too high. So a change in the barrier for electrons between insulators was no better than predicting none. "}, "run_times": ["r²SCAN and HSE06 on the channel's crystal in our DFT code (4 atoms): 11 s on 16 vCPUs (Intel Xeon).", "melt, quench and vibrations of the glass with PET-MAD, 6 runs (102 atoms): 1,969 to 2,621 s each on 4 vCPUs (AMD EPYC).", "r²SCAN relaxation of the glass in our DFT code, 6 runs (102 atoms): 174 to 953 s each on 16 vCPUs (AMD EPYC, Intel Xeon).", "levels of the glass in our DFT code, once with HSE06 and twice with dielectric-dependent PBE0, 6 runs (102 atoms): 341 to 704 s each on 16 vCPUs (AMD EPYC, Intel Xeon).", "melt and quench of the insulator on the channel with PET-MAD, 10 runs (288 atoms): 689 to 1,713 s each on 16 vCPUs (AMD EPYC, Intel Xeon).", "r²SCAN relaxation of the stack in our DFT code, 10 runs (378 atoms): 384 to 1,219 s each on 16 vCPUs (AMD EPYC, Intel Xeon)."]}